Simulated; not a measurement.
{"formula": "ZrCoZnIn", "space_group": "F-43m", "property": "relaxed structure and formation energy", "method": {"name": "r²SCAN", "program": "dft", "known_error": "On magnetic metals in our tests, it missed measured formation enthalpies by 0.08 eV per atom and volumes by 2% on average. Its competing phases and elements may have used any of our builds. Put on one zero, their energies agreed within 0.13 meV per atom in nine of ten, but about one magnetic run in fifty ended in another state."}, "notes": ["A learned potential took the relaxation's first steps, and DFT finished it. No distortion of lower symmetry was looked for, except any that an order of spins or orbitals brings, so the crystal may be unstable against one.", "The hull is built from a list of measured and predicted phases of these elements, in the same method. Most of those were relaxed by a learned potential and then loosely by DFT, which in a few left the potential's cell as it was.", "In our tests the cohesive energies of 22 transition metals missed by 0.4 eV per atom on average, and a compound carries its elements' errors in proportion.", "The states at the Fermi level are averaged over about 0.1 eV.", "Our list of phases has no other structure of this formula, so none was compared.", "r²SCAN puts the magnetic metals Cr, Fe and Co too low in energy beside many of their compounds, so one that has been made can seem unstable, most of all where that element is among its competing phases. In our tests, the formation energies of CoSb, Co₂P, Zr₂Co, HfCo₂, FeGe, FeSi and Cr₃Si lay about 0.1 to 0.2 eV per atom above measured ones, but those of Pt's alloys with Cr or Fe (CrPt₃, FePt, FePt₃ and Fe₃Pt) lay about as far below.", "r²SCAN can give a metal moments that are too large, or that the real one lacks, and can choose the wrong order."], "caution": "Some of these results are doubtful; see the notes after them.", "structure": {"cell": {"a": 6.415}, "sites": [["Zr", "4a", 0, 0, 0], ["Co", "4c", 0.25, 0.25, 0.25], ["Zn", "4d", 0.75, 0.75, 0.75], ["In", "4b", 0.5, 0.5, 0.5]], "relaxed_in": "r²SCAN", "before_relaxation": {"source": "a calculated one from the Open Quantum Materials Database", "space_group": "F-43m", "cell": {"a": 6.421}, "sites": [["Zr", "4a", 0, 0, 0], ["Co", "4c", 0.25, 0.25, 0.25], ["Zn", "4d", 0.75, 0.75, 0.75], ["In", "4b", 0.5, 0.5, 0.5]]}}, "values": {"formation_energy_eV_per_atom": -0.211, "energy_above_hull_meV_per_atom": 121, "cohesive_energy_eV_per_atom": 3.78, "band_gap_eV": 0.0, "states_at_fermi_level_per_eV_per_atom": 0.26, "unenhanced_sommerfeld_coefficient_mJ_per_K2_per_mol_of_atoms": 0.6, "density_g_per_cm3": 8.31, "volume_Å3_per_atom": 16.5, "magnetic_order": "antiferromagnetic", "kind_of_order_is_decided_in_this_method": true, "net_moment_μB_per_formula_unit": 0.0, "dimensions_of_bonding": 3, "is_polar": false, "nearest_neighbours_Å": {"Co–In": 2.78, "Zr–Co": 2.78, "Zr–Zn": 2.78}, "neighbours": {"Zr": "4 Co at 2.78 Å, 4 Zn at 2.78 Å and 6 In at 3.21 Å", "Co": "4 In at 2.78 Å, 4 Zr at 2.78 Å and 6 Zn at 3.21 Å", "Zn": "4 Zr at 2.78 Å, 4 In at 2.78 Å and 6 Co at 3.21 Å", "In": "4 Co at 2.78 Å, 4 Zn at 2.78 Å and 6 Zr at 3.21 Å"}, "lowest_mixture_of_other_formulas": [{"formula": "Co2ZrIn", "space_group": "Fm-3m", "share_of_atoms": 0.5, "formation_energy_eV_per_atom": -0.304, "structure_is_from": "the Materials Project"}, {"formula": "ZrZn2In", "space_group": "P4/mmm", "share_of_atoms": 0.5, "formation_energy_eV_per_atom": -0.359, "structure_is_from": "Alexandria"}], "energy_above_that_mixture_meV_per_atom": 121}, "notes_on_the_results": {"notes": ["The formation energy is relative to ω-Zr (lower in r²SCAN than its usual form), ferromagnetic fcc Co (lower in r²SCAN than its usual form), hcp Zn and tetragonal In.", "In its magnetic order, a distortion strains the crystal by up to 0.3%, which is averaged out in the structure that is given.", "It has no gap, as the valence and conduction bands overlap, by at least 0.45 eV."]}, "run_times": {"relaxation_and_ground_state": ["The learned potential PET-OMat, first guess at the structure, which DFT may not use (4 atoms): 10 s on 4 vCPUs (Intel Xeon).", "r²SCAN single point, 7 runs: from 3 s (4 atoms, 8×8×8 k-mesh, light settings) to 31 s (16 atoms, 128 k-points, spin-polarised, light settings) on 4 vCPUs (Intel Xeon), summing to 84 s.", "r²SCAN single point (8 atoms, 864 k-points, spin-polarised): 14 s on 16 vCPUs (AMD EPYC).", "r²SCAN relaxation (4 atoms, 8×8×8 k-mesh, spin-polarised, 5 steps): 18 s on 4 vCPUs (Intel Xeon).", "r²SCAN relaxation, 2 runs (spin-polarised, 5 steps): 12 s (8 atoms, 256 k-points) and 13 s (4 atoms, 15×15×15 k-mesh) on 16 vCPUs (AMD EPYC).", "r²SCAN single point with band energies, 4 runs (8 atoms, 864 k-points, spin-polarised): from 12 s (bands at 16 k-points) to 60 s (bands at 664 k-points) on 16 vCPUs, summing to 1.9 min.", "Together these used 48 vCPU-minutes."]}}